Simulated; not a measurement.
{"formula": "Pb2ZrTiO6", "space_group": "R3m", "property": "a dopant's or impurity's charge states, levels and formation energy", "of": {"defect": "Al on Zr's site"}, "series": ["Guests on Zr's site in Pb2ZrTiO6 (R3m)", "Al on Zr's site in different crystals"], "results": {"r²SCAN": {"method": {"name": "r²SCAN supercell at one k-point, searched from several starting structures in PBEsol, corrected for its size, and set against HSE06's band edges, with the energies of the states that are stable or nearly so from a larger supercell of 130 atoms", "program": "VASP 6.6.1 for the supercells and the alignment of the band edges, and our DFT code for the host's permittivities, gap in HSE06 and competing phases, with our own scripts for the search, the relaxations and the size correction", "known_error": "As it's run here, 23 levels of single acceptors were 0.20 eV from measured ones on average, or 48% of their mean depth, and mostly too deep. It gave no value for 1 more, which may be the harder ones. The tests of the method as it's run here weren't blind: the calculation, and our rules for which values count, were refined after results on those cases had been seen, though nothing was fitted to them. With earlier builds and no larger supercell, a blind test missed our pass mark on 15 acceptors, whose depths were 0.20 eV from measured ones on average (75% of the mean depth), and mostly too large. Formation energies were checked only for 8 interstitial 3d metals in Si, and were 0.43 eV (16%) from measured ones on average, and mostly too low.", "formation_energies": "They are VASP's, all raised by 0.02 eV, which is our DFT code's difference from it on single points at a charge of −1, each with its own elements. That is because VASP's PAW files here are lighter."}, "values": {"host_band_gap_in_HSE06_eV": 3.88, "stable_charges": [1, -1], "further_charges_may_be_stable": true, "transition_levels": [{"charges": "+1/-1", "above_valence_band_eV": 0.29, "below_conduction_band_eV": 3.58}], "formation_energy_with_fermi_level_at_valence_band_top_eV": {"+1": 1.27, "-1": 1.86}, "formation_energy_with_fermi_level_in_mid_gap_eV": -0.08, "growth_for_these_energies": {"favours_the_defect": "most", "chemical_potentials_from_elements_at_0_K_eV": {"Al": -6.62, "Zr": -9.04}, "in_equilibrium_with": ["the phases into which the crystal would decompose, in its place", "O₂ gas at 1000 K and 1 bar", "solid Al₂O₃ from the Materials Project", "solid ZrO₂ from the Materials Project"]}}, "bader_charges": {"method": "Bader's partition of r²SCAN's density in our DFT code, on VASP's structures and spins, in units of e. They are usually much smaller than formal charges.", "by_the_cell's_charge": {"+1": {"guest": 2.58, "atom_that_it_replaces": 2.64, "nearest_neighbours": [{"element": "O", "count": 5, "mean_charge": -1.39, "in_the_perfect_crystal": -1.3}]}, "−1": {"guest": 2.59, "atom_that_it_replaces": 2.64, "nearest_neighbours": [{"element": "O", "count": 6, "mean_charge": -1.4, "in_the_perfect_crystal": -1.3}]}}}, "second_code": {"method": "Our DFT code repeated the stable states in r²SCAN as single points on VASP's structures and spins, with its own PAW files and its own energies of the elements. It then searched each for a lower electronic state, with the spin free and the atoms held. The structures, the band edges, any change in a larger supercell and any hydrogen-like estimate are taken from the first calculation, so those aren't checked.", "levels_above_valence_band": {"(+1/−1)": {"VASP_eV": 0.29, "dft_eV": 0.33, "difference_as_percent_of_the_gap": 1.0}}, "formation_energy_from_the_elements_in_mid_gap": {"VASP_eV": 2.33, "dft_eV": 2.35, "difference_as_percent": 0.9}, "search_by_charge": {"+1": "It found no state more than 0.05 eV lower.", "−1": "It found no state more than 0.05 eV lower."}}}, "HSE06": {"method": {"name": "HSE06 supercell at one k-point, with the atoms relaxed from where r²SCAN left them after a search in PBEsol, and also from where the other hybrid did, and corrected for its size, with r²SCAN's changes of energy in a larger supercell of 130 atoms", "program": "Our DFT code, after the semilocal runs in VASP 6.6.1, with our own scripts for the search, the relaxations and the size correction", "known_error": "As it's run here, 22 levels of single acceptors were 0.12 eV from measured ones on average, or 29% of their mean depth. It gave no value for 2 more, which may be the harder ones. The tests of the method as it's run here weren't blind: the calculation, and our rules for which values count, were refined after results on those cases had been seen, though nothing was fitted to them."}, "values": {"host_band_gap_eV": 3.92, "stable_charges": [3, -1], "further_charges_may_be_stable": true, "transition_levels": [{"charges": "+3/-1", "above_valence_band_eV": 0.46, "below_conduction_band_eV": 3.45}]}}, "DD-RSH-CAM": {"method": {"name": "DD-RSH-CAM supercell at one k-point, with the atoms relaxed from where r²SCAN left them after a search in PBEsol, and also from where the other hybrid did, and corrected for its size, with r²SCAN's changes of energy in a larger supercell of 130 atoms", "program": "Our DFT code, after the semilocal runs in VASP 6.6.1, with our own scripts for the search, the relaxations and the size correction", "known_error": "As it's run here, 20 levels of single acceptors were 0.53 eV from measured ones on average, or 122% of their mean depth, and mostly too deep. We count that as a miss. It gave no value for 4 more, which may be the harder ones. The tests of the method as it's run here weren't blind: the calculation, and our rules for which values count, were refined after results on those cases had been seen, though nothing was fitted to them."}, "values": {"host_band_gap_eV": 4.42, "stable_charges": [2, -1], "further_charges_may_be_stable": true, "transition_levels": [{"charges": "+2/-1", "above_valence_band_eV": 0.88, "below_conduction_band_eV": 3.53}]}}}, "formation_energy_from_the_elements_in_mid_gap": {"about": "The guest comes from its element at 0 K, and any atom that it replaces returns to its own, so no compound limits their chemical potentials. The Fermi level is in the middle of HSE06's gap, and each method has its own lowest charge there. The elements have r²SCAN's structures and magnetic orders in each method, but for weak moments and moves worth under 0.05 eV, and any change that r²SCAN found in a larger supercell is added in each. Unless it's noted otherwise, the r²SCAN and rev-vdW-DF2 values are VASP's, shifted by our DFT code's difference from it on single points in r²SCAN. The HSE06 value comes from the same code and supercells as its levels, with no dispersion forces. The rev-vdW-DF2 value comes from single points in VASP on r²SCAN's structures and spins, at each charge within 0.5 eV of the lowest in r²SCAN. HSE06's and rev-vdW-DF2's formation energies haven't been checked against measurements. HSE06's value rests on elemental Zr, and a hybrid is poorly suited to a metal with partly filled d bands.", "r²SCAN": {"program": "VASP, shifted towards our DFT code", "charge": -1, "energy_eV": 2.35}, "HSE06": {"program": "our DFT code", "charge": -1, "energy_eV": 2.49, "by_charge_with_fermi_level_at_valence_band_top_eV": {"+3": 2.59, "−1": 4.45}}, "rev-vdW-DF2": {"program": "VASP, shifted towards our DFT code", "charge": -1, "energy_eV": 2.04}, "agreement": {"on_the_sign": "they agree", "spread_eV": 0.45, "spread_as_percent_of_the_mean_size": 20}}, "explaining_quantities": {"about": "These are for the first supercell, and the charges that came out stable, except those whose energy is only an estimate. Each functional relaxes from the last one's structure, and stops once it's predicted to gain under 8 meV more (16 in r²SCAN, after its first step), so distances may be a few hundredths of an Å off its own minimum, or still the last one's. One k-point can split bonds that should be equal, by as much as 6% for a soft centre in a narrow gap, and so a splitting of that size doesn't show a real distortion. A guest's move off its site may be false too. Orbitals are Kohn–Sham ones at the supercell's one k-point, which misses the band edges, and count from that functional's own valence-band top with no correction for the cell's charge, so they aren't transition levels. The nearest atoms needn't all be bonded.", "host_band_edges_on_r²SCAN's_structure_with_the_mean_potentials_aligned": {"r²SCAN": {"valence_band_top_eV": 0.0, "conduction_band_bottom_eV": 2.99}, "HSE06": {"valence_band_top_eV": -0.43, "conduction_band_bottom_eV": 3.45}}, "host_static_permittivity_in_r²SCAN_principal_values": [30.0, 177.4, 177.4], "r²SCAN": {"moments_and_shares": "within VASP's atomic spheres", "nearest_atoms_of_the_replaced_atom_Å": {"O": [2.02, 2.02, 2.02, 2.19, 2.19, 2.2]}, "by_charge": {"+1": {"nearest_atoms_Å": {"O": [1.89, 1.91, 1.92, 1.94, 2.64]}, "guest_off_its_site_Å": 0.4, "largest_move_of_a_host_atom_Å": 0.97, "the_cell's_moment_μB": 0, "highest_filled_orbital": {"eV": -0.17, "percent_on_the_guest": 0}, "lowest_empty_orbital": {"eV": 0.87, "percent_on_the_guest": 0}}, "-1": {"nearest_atoms_Å": {"O": [1.87, 1.89, 1.9, 1.98, 2.0, 2.22]}, "guest_off_its_site_Å": 0.16, "largest_move_of_a_host_atom_Å": 0.54, "the_cell's_moment_μB": 0, "highest_filled_orbital": {"eV": -0.12, "percent_on_the_guest": 0}, "lowest_empty_orbital": {"eV": 3.12, "percent_on_the_guest": 0}}}}, "HSE06": {"moments_and_shares": "Hirshfeld's and Voronoi's, in our DFT code", "nearest_atoms_of_the_replaced_atom_Å": {"O": [2.01, 2.01, 2.01, 2.21, 2.21, 2.22]}, "by_charge": {"+3": {"nearest_atoms_Å": {"O": [1.85, 1.88, 2.03, 2.06, 2.7]}, "guest_off_its_site_Å": 0.28, "largest_move_of_a_host_atom_Å": 0.82, "the_cell's_moment_μB": 0, "highest_filled_orbital": {"eV": -0.01, "percent_on_the_guest": 0}, "lowest_empty_orbital": {"eV": 2.22, "percent_on_the_guest": 0}}, "-1": {"nearest_atoms_Å": {"O": [1.86, 1.88, 1.89, 2.01, 2.02, 2.27]}, "guest_off_its_site_Å": 0.18, "largest_move_of_a_host_atom_Å": 0.58, "the_cell's_moment_μB": 0, "highest_filled_orbital": {"eV": -0.12, "percent_on_the_guest": 0}, "lowest_empty_orbital": {"eV": 4.14, "percent_on_the_guest": 0}}}}, "DD-RSH-CAM": {"moments_and_shares": "Hirshfeld's and Voronoi's, in our DFT code", "nearest_atoms_of_the_replaced_atom_Å": {"O": [2.0, 2.0, 2.01, 2.22, 2.22, 2.23]}, "by_charge": {"+2": {"nearest_atoms_Å": {"O": [1.73, 1.75, 1.76, 1.91, 2.55, 2.65]}, "guest_off_its_site_Å": 0.72, "largest_move_of_a_host_atom_Å": 1.74, "the_cell's_moment_μB": 1, "moment_on_the_guest_μB": 0.0, "highest_filled_orbital": {"eV": -0.15, "percent_on_the_guest": 0}, "lowest_empty_orbital": {"eV": 2.83, "percent_on_the_guest": 1}}, "-1": {"nearest_atoms_Å": {"O": [1.82, 1.83, 1.85, 2.0, 2.02, 2.45]}, "guest_off_its_site_Å": 0.26, "largest_move_of_a_host_atom_Å": 0.66, "the_cell's_moment_μB": 0, "highest_filled_orbital": {"eV": -0.08, "percent_on_the_guest": 0}, "lowest_empty_orbital": {"eV": 4.84, "percent_on_the_guest": 0}}}}}, "structure": {"host": {"relaxed_in": "r²SCAN", "relaxed_by": "our DFT code", "cell": {"a": 5.734, "c": 14.243}, "sites": [["Pb", "3a", 0, 0, 0], ["Pb", "3a", 0, 0, 0.4975], ["Zr", "3a", 0, 0, 0.7297], ["Ti", "3a", 0, 0, 0.2297], ["O", "9b", 0.1667, 0.8333, 0.2936], ["O", "9b", 0.1768, 0.8232, 0.7988]], "starting_structure": "a calculated one from the Materials Project"}, "defect_in_r²SCAN": {"supercell_vectors_Å": [[5.734, -6.621, -4.748], [-2.867, 8.276, -4.748], [5.734, 6.621, 4.748]], "the_16_nearest_atoms_from_the_guest_by_charge_Å": {"+1": [["O", -1.25, -0.86, 0.98], ["O", 0.18, 1.63, 0.94], ["O", 1.55, -0.63, 0.93], ["O", -1.02, 0.93, -1.33], ["O", 0.39, -1.35, -1.34], ["O", 2.13, 1.23, -0.96], ["Pb", 2.34, 1.45, 1.33], ["Pb", -2.66, -1.43, -0.91], ["Pb", 0.38, -2.89, 1.44], ["Pb", 0.25, 3.16, -0.92], ["Pb", 0.15, 0.04, -3.31], ["Pb", 2.89, -1.35, -0.97], ["Pb", -2.64, 1.9, 1.47], ["Ti", -2.51, -1.43, 2.41], ["Ti", -2.51, 1.83, -2.3], ["Pb", 0.32, 0.16, 3.89]], "-1": [["O", 0.11, 1.61, 0.95], ["O", 1.44, -0.77, 0.96], ["O", -1.36, -0.85, 1.01], ["O", -1.29, 0.81, -1.27], ["O", 0.14, -1.52, -1.28], ["O", 1.56, 0.88, -1.31], ["Pb", 0.19, -0.06, -3.2], ["Pb", -2.72, -1.49, -0.85], ["Pb", 0.2, -2.9, 1.39], ["Pb", 2.55, 1.46, 1.35], ["Pb", 0.13, 3.14, -0.82], ["Pb", 2.77, -1.54, -0.86], ["Pb", -2.6, 1.72, 1.48], ["Pb", 0.15, 0.14, 3.89], ["Ti", -2.68, 1.71, -2.26], ["Ti", -2.72, -1.58, 2.44]]}}}, "notes": {"on all the methods": ["Charges from +3 to −1 were calculated, in a supercell of 60 atoms whose images lie 10.0 Å apart. There, at one mean-value k-point, away from Γ, VASP relaxed 101 defect structures with PBEsol, and then, with r²SCAN, the best at each charge that the defect held. A relaxation stops, often at its first step in the second functional, once it is predicted to gain under 4 meV more in the first or 8 meV in the second (16 after its first step), and that gain is counted. One that runs out of steps may have up to 50 meV left. The size correction (after Kumagai and Oba) uses a static permittivity of 30 to 177 by axis. Of the structures in PBEsol, 44 began from random distortions, at charges of +3, +2, +1, 0 and −1, and 14 of these came to no usable end. Where PBEsol left other forms near the best there, the lowest few were relaxed in r²SCAN too. Next, five in PBEsol began from the best structure of a nearby charge. Last, at +1, 16 in PBEsol began with two of the host's O atoms joined. That stage, with its finds carried to nearby charges, lowered the first supercell's own state by 0.42 eV at +3 and 0.10 eV at +1. Since the first supercell's size can decide between close structures, three more of them, at a charge of +1, were relaxed in r²SCAN in a larger one too. No clearly lower state came of that.", "At a charge of +3 at least one starting structure didn't settle, or moved atoms too far out for this cell, and is left out.", "Only the nearest neighbours are listed, so longer bonds may be left out.", "Every value leaves out spin–orbit coupling, which in r²SCAN narrows the host's gap by 0.03 eV (1%).", "The host was relaxed with its symmetry kept. On a coarser k-mesh that both codes took, VASP's gap with the supercell's PAW files differs from our DFT code's in HSE06 by −0.056 eV (−1.4%), and in DD-RSH-CAM by +0.013 eV (+0.3%). The conduction-band bottom is set by our DFT code's gap, so depths below it from VASP's cells would change by as much against VASP's own.", "DD-RSH-CAM's share of exact exchange comes from the electronic permittivity in r²SCAN, and wasn't made self-consistent. Fitted to the screening in the random-phase approximation on r²SCAN's bands, its inverse range is 1.40 Å⁻¹.", "The search can still miss a lower structure. In 91 settled defects of a random sample, twelve further random starting structures at each charge that they held lowered the least energy at some Fermi level by over 0.1 eV in 11, in r²SCAN's first supercell. The median of those falls was 0.4 eV (17% of the gap), and the largest 1.9 eV. Counting unstable charges too, 27 of 424 states fell by over 0.1 eV. This record's values include no such further random structures.", "At a charge of +3 and +1, the stage with random starts replaced the search's earlier state, for a gain of under 0.5 eV. That earlier state may not have gone on to any larger supercell or hybrid, where it could be the lower. ", "To scale any error here, 0.1 eV is 2.6% of this crystal's gap in HSE06. The tests and other runs of ours that the methods' notes cite mostly used earlier builds of the programs."], "on r²SCAN": ["Aligned by the mean electrostatic potential, HSE06's valence-band top lies 0.43 eV below r²SCAN's, and its conduction-band bottom 0.46 eV above r²SCAN's, whose gap is 2.99 eV with the supercell's settings. Unless it is said below, a deep level stays put while those edges move, so its depth changes by that edge's shift.", "With r²SCAN, VASP also relaxed the states that are stable or nearly so in a larger supercell, of 130 atoms whose images lie 12.8 Å apart, and corrected them likewise. That changed their energies by +0.25 eV at +1, −0.09 eV at 0, +0.05 eV at 0 with the hole trapped, +0.05 eV at 0 with the hole trapped in another way and −0.13 eV at −1. The results include those changes, while the structures and the relaxation that follows a capture are the first cell's. Any other charge takes the change of the nearest one that was repeated without a trapped carrier. Counting from the valence-band top, the first cell alone gave (+1/−1) at 0.48 eV. A still larger cell might move (+1/−1) and the formation energy by up to as much again, either way.", "The level (+1/−1) takes more than one electron at once, but there the charge 0 lies 0.10 eV higher with its hole self-trapped (and its self-interaction taken out), so near that a negative U isn't shown.", "At a charge of −1, it has 6 O at 1.87 to 2.22 Å, where Zr had 6 O at 2.01 to 2.21 Å. At a charge of +1, it has 5 O at 1.80 to 1.94 Å, where Zr had 6 O at 2.01 to 2.21 Å (of which 1 O is now 2.64 Å away), and lies 0.4 Å off the site, and one Pb atom has moved 1.0 Å towards the defect's site.", "These energies put the crystal 31 meV per atom above its competing phases of other formulas, so it is taken as level with them, which narrows the chemical potentials' range or fixes them.", "The following capture's numbers are only for information, and aren't settled, since one of its two states is never stable. At a charge of 0 the defect can capture an electron from the conduction-band bottom, which frees 3.68 eV. The atoms then move, by 6.8 amu^½ Å in mass-weighted distance, and give 1.04 eV to phonons, so the emission peaks at 2.64 eV. Of that relaxation, 0.29 eV is the correction for the cell's size, mostly for the ions' polarisation beyond it. The motion and its forces are only those within the cell. By the forces that set off that motion, the phonons' mean energy is 48 meV, and so the Huang–Rhys factor is 21. That makes the band 0.53 eV wide at half its height in the cold, and 0.62 eV at 300 K. The two states' parabolas cross 1.7 eV up, which is the classical barrier to capture without light. Any error in HSE06's gap passes into these energies. This capture is at the level (0/−1), 0.20 eV above the valence-band top and 3.68 eV below the conduction-band bottom. That isn't among the levels above, since the state at a charge of 0 misses being stable by 0.10 eV where it comes nearest. In that state the hole traps itself. It is shared by two O, which close from 2.72 to 2.42 Å and hold 43% and 35% of its orbital.", "These further numbers aren't settled. A state at a charge of +3 isn't counted, since this method can't put a further, loosely held hole on the same footing as the trapped first one. If it is counted, then by r²SCAN's own states, at +3, +2, +1, 0 and −1, without the trapped one, (+3/−1) lies 0.50 eV above the valence-band top.", "With the Fermi level at the valence-band top, the formation energy is 1.66 eV at a charge of 0. By these runs that charge is never stable.", "O₂ is taken as no richer than at 1000 K and 1 bar, and all else is at 0 K. With the Fermi level less than 2.02 eV below the conduction-band bottom its energy is below zero, so it would form until it had pushed the Fermi level back.", "In such a compound of Pb and Ti, HSE06's gap may be too wide as well as too narrow, and the levels' depths err with it. The edges' error also passes into the formation energies of charged states, and of those with a shallow or localised carrier.", "The chemical potentials rest on energies at 0 K in r²SCAN, by our DFT code, of the elements, the host and any competing phases, each relaxed within its symmetry and searched for lower magnetic states in small cells. Those phases were picked from lists of known and predicted crystals by earlier calculations and learned potentials' estimates, so one may have been missed. Unmeasured cells that seem to be only the host with a little of the guest weren't counted.", "Between the charges +1 and −1 this Al's Bader charge changes by only 0.01 e, so the carriers that make that difference probably lie mostly on the host's atoms.", "This Al has no valence electron left to give once the defect's charge is −1, so at +1 the further holes are on the host's atoms."], "on HSE06": ["Our DFT code then relaxed the perfect cell and eight of the defect's structures in HSE06, on the same lattice. The perfect cell's atoms moved by up to 0.04 Å, which gained 0.07 eV, and the defect's structures were given the same moves beforehand. The valence-band top and the gap of 3.92 eV are HSE06's by our DFT code for the crystal's own cell, whose atoms were relaxed likewise, but on a k-mesh and with its symmetry kept. That widened the gap by 0.04 eV.", "At each structure's end our DFT code searched for a lower electronic state, with the net spin free. The atoms were held in that search, so it can miss a state that is lower only once they have moved. For the states that count it found none more than 0.03 eV lower.", "At a charge of +2 the defect was also relaxed from the structure and spin that it has in DD-RSH-CAM, which gave no clearly lower state that it holds tightly. At a charge of 0 the defect was also relaxed from the structure and spin that it has in DD-RSH-CAM, which gave no clearly lower state that it holds tightly.", "With r²SCAN, VASP also relaxed the states that are stable or nearly so in a larger supercell, of 130 atoms whose images lie 12.8 Å apart, and corrected them likewise. That changed their energies by +0.25 eV at +1, +0.05 eV at 0 and −0.13 eV at −1. HSE06 wasn't run in that cell, and its energies at those charges are given the same changes. A still larger cell might move a level by up to as much again, either way. Any other charge takes the change of the nearest one that was repeated without a trapped carrier. Where its own hole is spread and not trapped, that state takes the change of the one without it.", "As the Fermi level rises through the gap, the defect's charge goes from +3 to −1. (+3/−1) lies 0.46 eV above the valence-band top and 3.45 eV below the conduction-band bottom. It takes more than one electron at once (negative U), and there the charge +2 lies 0.00 eV higher, +1 lies 0.30 eV higher and 0 lies 0.35 eV higher.", "Counting from the valence-band top, the study from r²SCAN's energies, in HSE06's gap of 3.88 eV on r²SCAN's structure, has (+1/−1) at 0.29 eV.", "At a charge of −1, it has 6 O at 1.86 to 2.27 Å, where Zr had 6 O at 2.00 to 2.23 Å. At a charge of +3, it has 5 O at 1.80 to 2.06 Å, where Zr had 6 O at 2.00 to 2.23 Å (of which 1 O is now 2.70 Å away), and lies 0.3 Å off the site, and 5 O atoms have moved 0.7 to 0.8 Å off their sites.", "At a charge of +1 it can rearrange, but the best such structure that was found misses being stable by 0.30 eV where it comes nearest: it has 5 O at 1.79 to 1.95 Å, where Zr had 6 O at 2.00 to 2.23 Å (of which 1 O is now 2.73 Å away), and lies 0.4 Å off the site, and one Pb atom has moved 1.1 Å towards the defect's site.", "The defect's own relaxation in HSE06 gained 0.13 eV at +3, 0.20 eV at +2, 0.14 eV at +1, 0.20 eV at 0 and 0.04 eV at −1.", "In such a compound of Pb and Ti, HSE06's gap may be too wide as well as too narrow, and the levels' depths err with it.", "This Al has no valence electron left to give once the defect's charge is −1, so at +3 the further holes are on the host's atoms."], "on DD-RSH-CAM": ["Our DFT code then relaxed the perfect cell and eight of the defect's structures in DD-RSH-CAM, on the same lattice. The perfect cell's atoms moved by up to 0.06 Å, which gained 0.17 eV, and the defect's structures were given the same moves beforehand. The valence-band top and the gap of 4.42 eV are DD-RSH-CAM's by our DFT code for the crystal's own cell, whose atoms were relaxed likewise, but on a k-mesh and with its symmetry kept. That widened the gap by 0.05 eV. DD-RSH-CAM's share of exact exchange falls from 100% at short range to 16% at long range, which is the inverse of the crystal's electronic permittivity, and is half way between at 0.3 Å. Where a band edge is made of d levels whose shell isn't full, DD-RSH-CAM's gap can be far too wide: by 1 to 3 eV in the monoxides from MnO to NiO (Liu et al., 2020, J. Phys.: Condens. Matter 32, 015502). In our tests it is 0.7 eV too wide in TiO₂, whose shell is empty, and in LiCoO₂, whose cobalt has no moment, it is 6.5 eV where HSE06 gives 4.2.", "At each structure's end our DFT code searched for a lower electronic state, with the net spin free. The atoms were held in that search, so it can miss a state that is lower only once they have moved. For the states that count it found none more than 0.03 eV lower.", "At a charge of +3 the defect was also relaxed from the structure and spin that it has in HSE06, which didn't finish soundly. At a charge of +2 the defect was also relaxed from the structure and spin that it has in HSE06, which gave no clearly lower state that it holds tightly.", "With r²SCAN, VASP also relaxed the states that are stable or nearly so in a larger supercell, of 130 atoms whose images lie 12.8 Å apart, and corrected them likewise. That changed their energies by +0.25 eV at +1, +0.05 eV at 0 and −0.13 eV at −1. DD-RSH-CAM wasn't run in that cell, and its energies at those charges are given the same changes. A still larger cell might move a level by up to as much again, either way. Any other charge takes the change of the nearest one that was repeated without a trapped carrier. Where its own hole is spread and not trapped, that state takes the change of the one without it.", "As the Fermi level rises through the gap, the defect's charge goes from +2 to −1. (+2/−1) lies 0.88 eV above the valence-band top and 3.53 eV below the conduction-band bottom. It takes more than one electron at once (negative U), and there the charge +1 lies 0.51 eV higher and 0 lies 0.44 eV higher.", "Counting from the valence-band top, the study from r²SCAN's energies, in HSE06's gap of 3.9 eV, has (+1/−1) at 0.29 eV. That puts (+1/−1) 3.58 eV below HSE06's conduction-band bottom.", "At a charge of −1, it has 5 O at 1.82 to 2.02 Å, where Zr had 6 O at 1.99 to 2.24 Å (of which 1 O is now 2.45 Å away), and lies 0.3 Å off the site. At a charge of +2, with one unpaired electron and 89% of the atoms' spin on two O, it has 4 O at 1.73 to 1.91 Å, where Zr had 6 O at 1.99 to 2.24 Å (of which 2 O are now 2.55 to 2.65 Å away), and lies 0.7 Å off the site, and one O atom has moved 1.7 Å off its site, and two O have formed a bond of 1.29 Å.", "At a charge of +1 it can rearrange, but the best such structure that was found misses being stable by 0.51 eV where it comes nearest: it has 5 O at 1.78 to 1.95 Å, where Zr had 6 O at 1.99 to 2.24 Å (of which 1 O is now 2.81 Å away), and lies 0.5 Å off the site, and one Pb atom has moved 1.1 Å towards the defect's site.", "The defect's own relaxation in DD-RSH-CAM gained 0.52 eV at +2, 0.28 eV at +1, 0.19 eV at 0 and 0.12 eV at −1.", "The following capture's numbers are only for information, and aren't settled, since one of its two states isn't counted as stable. At a charge of 0 the defect can capture an electron from the conduction-band bottom, which frees 3.98 eV. The atoms then move, by 8.7 amu^½ Å in mass-weighted distance, and give 1.34 eV to phonons, so the emission peaks at 2.64 eV. Of that relaxation, 0.31 eV is the correction for the cell's size, mostly for the ions' polarisation beyond it. The motion and its forces are only those within the cell. By the forces that set off that motion, the phonons' mean energy is 48 meV, and so the Huang–Rhys factor is 28. That makes the band 0.60 eV wide at half its height in the cold, and 0.70 eV at 300 K. The two states' parabolas cross 1.3 eV up, which is the classical barrier to capture without light. Any error in DD-RSH-CAM's gap passes into these energies. This capture is at the level (0/−1), 0.44 eV above the valence-band top and 3.98 eV below the conduction-band bottom. That isn't among the levels above, since the state at a charge of 0 misses being stable by 0.44 eV where it comes nearest. In that state, with one unpaired electron and 74% of the atoms' spin on one O, it has 5 O at 1.79 to 1.94 Å, where Zr had 6 O at 1.99 to 2.24 Å (of which 1 O is now 2.65 Å away), and lies 0.4 Å off the site.", "These further numbers aren't settled. A state at a charge of +3 isn't counted, since in the hybrid even the atoms far from the defect moved a long way. If it is counted, then by DD-RSH-CAM's own states, at +3, +2, +1, 0 and −1, (+3/+2) lies 0.24 eV above the valence-band top.", "The search can miss holes that are trapped on separate anions, and the hybrid was given a further start for them only where its notes say so, on one choice of atoms. So a state with several holes may lie lower than any here, by some tenths of an eV or more, which would move or add levels on the valence band's side.", "At a charge of +2, some of the holes are in a bond between the host's own O atoms. In DD-RSH-CAM the lowest such bond that we found in the perfect crystal, calculated likewise, has its own level (+2/0) 0.51 eV above the valence-band top. To move two of the defect's holes into one far away would cost 1.15 eV at +2 (by that bond's energy in the first supercell)."]}, "run_times": ["HSE06 single point, with a search for lower states, in our DFT code (60 atoms): 20 s on one H200.", "HSE06 relaxation, with a search for lower states, in our DFT code (60 atoms): 18 s on one H200.", "HSE06 band edges of the host in our DFT code (10 atoms): 26 s on 16 vCPUs (AMD EPYC).", "HSE06 relaxation of the host's own cell in our DFT code (10 atoms): 149 s on 8 vCPUs (Intel Xeon).", "HSE06 band edges of the host in our DFT code (10 atoms): 80 s on 8 vCPUs (Intel Xeon).", "HSE06 relaxation, with a search for lower states, in our DFT code, 8 runs (60 atoms): 438 to 2,592 s each on 8 vCPUs (AMD EPYC, Intel Xeon).", "DD-RSH-CAM single point, with a search for lower states, in our DFT code (60 atoms): 26 s on one H200.", "DD-RSH-CAM relaxation, with a search for lower states, in our DFT code (60 atoms): 20 s on one H100.", "DD-RSH-CAM band edges of the host in our DFT code (10 atoms): 46 s on 16 vCPUs (AMD EPYC).", "DD-RSH-CAM relaxation of the host's own cell in our DFT code (10 atoms): 126 s on 8 vCPUs (AMD EPYC).", "DD-RSH-CAM band edges of the host in our DFT code (10 atoms): 94 s on 8 vCPUs (AMD EPYC).", "DD-RSH-CAM relaxation, with a search for lower states, in our DFT code, 9 runs (60 atoms): 647 to 3,007 s each on 8 vCPUs (AMD EPYC, Intel Xeon).", "DD-RSH-CAM single point, with a search for lower states, in our DFT code (60 atoms): 150 s on 8 vCPUs (AMD EPYC).", "HSE06 single point of a reference in our DFT code, 2 runs (1 to 2 atoms): 11 to 41 s each on 8 vCPUs (AMD EPYC).", "r²SCAN single point, with a search for lower states, in our DFT code, 3 runs (60 atoms): 34 to 75 s each on 8 vCPUs (AMD EPYC).", "r²SCAN single point of a reference in our DFT code, 2 runs (1 to 2 atoms): 3 to 8 s each on 8 vCPUs (AMD EPYC)."]}